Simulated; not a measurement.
{"formula": "AgMgUS4", "space_group": "Imma", "property": "magnetic ordering temperature, exchange couplings and magnons", "method": {"name": "r²SCAN fit to collinear orders' energies, with a classical Monte Carlo", "program": "The DFT code and UppASD 6.0.2", "known_error": "Our tests had too few crystals with such spins to give its error."}, "notes": ["The couplings are from the energies of collinear orders, with the relaxed crystal held. 14 runs were made, in cells of up to 28 atoms. The k-meshes have 30 to 64 points.", "The Curie–Weiss temperature is much rougher than an ordering temperature, and can have the wrong sign where couplings compete.", "With the same couplings, quantum spins S would have mean-field and Curie–Weiss temperatures (S + 1)/S times as large as these classical ones.", "The remaining notes are on the crystal's structure and ground state.", "A partly filled 5f shell has several states in r²SCAN, and a calculation can end in one that is up to 0.1 eV per atom above the lowest, with another gap and another ranking of the magnetic orders.", "The ground state's moments on uranium are the spins alone, without the orbital moments that spin–orbit coupling brings. The real moments on uranium, and their order, may be quite different, or they may vanish.", "r²SCAN puts the filled 5f levels of uranium too high and the empty ones too low, so the real gap may be much wider than r²SCAN's.", "With spin–orbit coupling a gap in r²SCAN is usually too narrow, so it needn't be nearer the real one than the gap without.", "r²SCAN can choose the wrong magnetic order, or give one to a crystal that really has none."], "caution": "Some of these results are doubtful; see the notes after them.", "values": {"neel_temperature_K": null}, "structure": {"cell": {"a": 7.583, "b": 8.106, "c": 10.456}, "sites": [["Ag", "4e", 0, 0.25, 0.6588], ["Mg", "4c", 0.25, 0.25, 0.25], ["U", "4a", 0, 0, 0], ["S", "8h", 0, 0.0333, 0.2453], ["S", "8i", 0.2292, 0.25, 0.9971]], "relaxed_in": "r²SCAN", "starting_structure": "a calculated one from the Alexandria database"}, "ground_state": {"method": "r²SCAN", "program": "dft", "energy_above_hull_meV_per_atom": 5, "magnetic_order": "antiferromagnetic"}, "notes_on_the_results": {"notes": ["Because of the f moments of U, none of the figures below is given as a value.", "They are fitted to E = −Σ J e·e over pairs of unit vectors, so a positive J favours parallel spins. There are 6 couplings, out to 8.1 Å, which take in those of longer bonds. The fit misses the energies by 0.03 meV per spin, where those energies span 8.0 meV per spin. The spins are U 1.0 μB, by the orders' net moments. Spin–orbit coupling is left out, and the functional describes the f moments of U badly, so what follows may be far from the truth.", "The chief couplings in meV, each with the first atom's number of such neighbours and how their spins lie: U–U −2.56 (2 at 4.05 Å, opposed), +0.26 (4 at 6.46 Å, parallel), −0.16 (2 at 7.58 Å, parallel), −0.44 (4 at 7.62 Å, opposed), −0.28 (4 at 7.62 Å, opposed), −0.23 (2 at 8.11 Å, parallel).", "All of one atom's couplings add up to: U +8.27 meV. In such a sum each counts as positive where it favours this order. In the model, parallel spins lie 8.0 meV per spin above this order, with the structure held.", "In the model this order is stable against every small turn, so no spiral, canting or other order lies lower.", "In a classical Monte Carlo (UppASD) it orders at 21 K, against 32 K in mean field. The Curie–Weiss temperature is −30 K for these classical spins.", "Magnons, by UppASD's linear spin-wave theory without anisotropy: their band is 20 meV wide, and long waves travel at 8.9 km/s in the fastest direction and 5.3 in the slowest.", "The remaining notes are on the crystal's structure and ground state.", "The ground state's band edges weren't searched for again with spin–orbit coupling, so its gap with that may be too wide."]}, "run_times": {"this_property": ["r²SCAN single point, 13 runs (spin-polarised): from 10 s (28 atoms, 30 k-points) to 67 s (28 atoms, 32 k-points) on 16 vCPUs, summing to 8.0 min.", "r²SCAN single point (14 atoms, 4×4×4 k-mesh, spin-polarised): 48 s on 4 vCPUs (Intel Xeon).", "UppASD, classical Heisenberg Monte Carlo temperature scan with the model's ground state and spin waves (4 spins and 36 couplings per cell, supercells of some thousands of spins): 18 s on 16 vCPUs (AMD EPYC).", "Together these used 2.3 vCPU-hours."]}}